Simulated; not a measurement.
{"formula": "Cu2InGaS4", "space_group": "I-42m", "property": "quasiparticle band gap", "method": {"name": "G₀W₀ from r²SCAN with the DFT code's correction for the incomplete basis, without phonons or spin–orbit coupling, but for the values that name the coupling", "program": "The DFT code, with the basis correction from", "known_error": "In our tests on 40 compounds of Cu, G₀W₀ from r²SCAN with the basis correction and the self-energy's diagonal alone missed 26 measured band gaps by 0.3 eV on average (by 14% in the median) and by 0.8 at worst, and was too wide in 6 and too narrow in 20. It lay from 0.19 eV below to 0.78 eV above the 14 measured optical gaps, which excitons can lower, and differed from them by 7% in the median. Spin–orbit coupling was included in those tests."}, "notes": ["For the gap with spin–orbit coupling, each band edge is moved as the coupling moves it in r²SCAN."], "structure": {"cell": {"a": 5.427, "c": 10.775}, "sites": [["Cu", "4d", 0, 0.5, 0.25], ["In", "2a", 0, 0, 0], ["Ga", "2b", 0, 0, 0.5], ["S", "8i", 0.2346, 0.2346, 0.3672]], "relaxed_in": "r²SCAN", "starting_structure": "a calculated one from the Alexandria database"}, "values": {"band_gap_eV": 1.37, "gap_type": "direct", "valence_top_at": "Γ", "conduction_bottom_at": "Γ", "least_direct_gap_eV": 1.37, "numerical_error_eV": 0.25, "quasiparticle_weight_at_valence_top": 0.7, "quasiparticle_weight_at_conduction_bottom": 0.78, "gap_between_the_same_states_in_r²SCAN_eV": 0.59, "gap_between_the_same_states_with_bare_exchange_eV": 9.3, "band_gap_with_spin_orbit_eV": 1.35, "least_direct_gap_with_spin_orbit_eV": 1.35}, "ground_state": {"method": "r²SCAN", "program": "dft", "energy_above_hull_meV_per_atom": 3, "band_gap_eV": 0.59, "magnetic_order": "none"}, "notes_on_the_results": {"notes": ["On 288 k-points, with the screening and the empty bands cut off at 100 eV, G₀W₀'s gap is an unconverged 0.93 eV between the final edge states. Extrapolating the mesh, from 75 and 288 points, changes that by +0.02 eV. The DFT code's own correction for the incomplete basis, taken from two further runs on that finer mesh, one without it and one with it and with the program's own choice of bands and screening cutoff, changes it by +0.43 eV. The numerical error is about ±0.25 eV, mostly from the basis. The basis's share of that error isn't measured for this crystal, but is taken as 40% of the correction, and at least 0.25 eV.", "The compact d levels of Cu converge very slowly with the basis in GW, so where they form a band edge, the gap rests on the DFT code's correction for that basis, and may be off by a few tenths of an eV.", "As is usual, this G₀W₀ takes only the self-energy's diagonal, and linearises the quasiparticle equation. The weights Z are from the runs without the basis correction.", "The DFT code gives the quasiparticle levels and their correction for the basis, and our own scripts extrapolate them in k-points and interpolate them onto a denser mesh of k-points."]}, "run_times": {"this_property": ["G₀W₀@r²SCAN quasiparticle energies with their ground state (8 atoms, 32 k-points, 404 bands, 100 eV screening cutoff): 36 s on 4 vCPUs (Intel Xeon).", "G₀W₀@r²SCAN quasiparticle energies with their ground state (8 atoms, 75 k-points, 404 bands, 100 eV screening cutoff): 13 s on 16 vCPUs (Intel Xeon).", "G₀W₀@r²SCAN quasiparticle energies with their ground state (8 atoms, 288 k-points, 404 bands, 100 eV screening cutoff): 54 s on 60 vCPUs (Intel Xeon).", "r²SCAN single point with band energies, 2 runs (8 atoms, 147 k-points): 11 s (bands at 31 k-points) and 17 s (bands at 11 k-points) on 4 vCPUs (Intel Xeon).", "G₀W₀@r²SCAN quasiparticle energies without the basis correction, with their ground state (8 atoms, 288 k-points, 404 bands, 100 eV screening cutoff): 37 min on 4 vCPUs (Intel Xeon).", "G₀W₀@r²SCAN quasiparticle energies with the basis correction, with their ground state (8 atoms, 288 k-points, 255 bands, 100 eV screening cutoff): 26 min on 4 vCPUs (Intel Xeon).", "r²SCAN+SOC single point with band energies (8 atoms, 5×5×5 k-mesh, with a search for the band edges over many further k-points): 9 s on 16 vCPUs (Intel Xeon).", "Together these used 5.3 vCPU-hours."]}}